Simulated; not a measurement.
{"material": "amorphous Si₀.₈Ge₀.₂O₁.₇₁N₀.₁₉ on 4H-SiC", "family": "amorphous insulators on GaN and silicon carbide", "design": {"channel": "4H-SiC", "host": "Si", "guest": "Ge", "share": 0.2, "nitrogen": 0.1}, "what": "one periodic stack of amorphous Si₀.₈Ge₀.₂O₁.₇₁N₀.₁₉ and 4H-SiC(0001), with two interfaces", "formula": "C120Ge7H24N8O70Si148", "method": "Quenched from the melt with the learned potential PET-MAD, and partly relaxed in r²SCAN with the channel's inner planes held. The barriers use this stack's line-up, HSE06 edges for the channel, and dielectric-dependent PBE0 edges for the vibrating glass. The channel is two mirrored halves, whose backs are capped with hydrogen and face each other across a gap.", "check_against_measurements": {"summary": "Barriers for holes were compared with 18 photoemission values from three groups, mostly of simple oxides on GaN. A change of insulator within one group's values was 0.63 eV off, against 1.03 eV for predicting no change, but among the metal oxides alone it was hardly better than predicting no change. Barriers for electrons failed the same check (1.6 eV off, no better than no change), and oxynitrides, the interface's own dipole and the other properties are unchecked.", "properties": {"barrier for holes": {"bar": "missed, with an error in a change of 0.63 eV, where 0.5 was allowed and predicting no change gives 1.03", "least_change_taken_as_resolved": "0.65 eV"}}, "failed": {"barrier for electrons": "an error in a change of 1.63 eV, against a bar of 0.50 and 1.60 for predicting no change"}}, "known_limit": "Against 12 measured cases on GaN and SiC, ten of this method's conduction edges were within about 0.8 eV, as often high as low. MgO's was about 3 eV too low, and that of an oxide of Al and Ti 1.5 eV too high. So a change in the barrier for electrons between insulators was no better than predicting none.", "caveats": ["By our own rule, a cell is partly crystallised if its cations' strongest Bragg peak is over half a perfect crystal's. Glassy ones have 0.15 to 0.4 of it, and some lie between.", "The hybrid's gaps of these glasses can miss those of real films by about 2 eV either way. Silica's is 9.9 eV against a measured 8.9 (Afanas'ev and Stesmans, 2000), and MgO's barriers on GaN are 2.3 eV for holes and 0.1 for electrons, against a measured 1.2 and 2.8 (Supardan and colleagues, 2019)."], "against_photoemission": "This very pair wasn't compared. In the check's SiO₂ on 4H-SiC, the insulator's conduction edge over the channel's valence edge is 0.13 eV above one group's measured value, and the barrier for holes is 0.88 eV above one group's measured value. Nitrogen moves the valence edge, and this design may miss by another amount.", "quench_ps": 13.8, "partly_crystallised": false, "strongest_bragg_peak_of_the_cations": 0.218, "barriers_ev": {"electrons": 1.16, "holes": 3.188}, "r2scan_gap_at_one_k_point_ev": 1.4, "largest_force_left_ev_angstrom": 0.094, "structure_from_learned_potential": {"lattice_angstrom": [[9.228, 5.328, 0.0], [-9.228, 5.328, 0.0], [0.0, 0.0, 45.671]], "sites_fractional": [["Si", 0.0015, 0.5099, 0.6005], ["Si", 0.164, 0.8363, 0.5989], ["Si", 0.993, 0.0082, 0.6001], ["Si", 0.1673, 0.3474, 0.6069], ["Si", 0.333, 0.673, 0.5994], ["Si", 0.3328, 0.1702, 0.5994], ["Si", 0.4998, 0.498, 0.6044], ["Si", 0.6646, 0.837, 0.5994], ["Si", 0.4996, 0.0059, 0.6002], ["Si", 0.6678, 0.3389, 0.5982], ["Si", 0.8357, 0.6799, 0.6006], ["Si", 0.8298, 0.1716, 0.5985], ["C", 0.1662, 0.6713, 0.5851], ["C", 0.3318, 0.0021, 0.586], ["C", 0.1649, 0.1763, 0.5899], ["C", 0.3329, 0.5032, 0.5888], ["C", 0.4991, 0.8388, 0.5868], ["C", 0.4992, 0.3356, 0.5856], ["C", 0.6643, 0.6689, 0.5877], ["C", 0.8297, 0.0043, 0.5845], ["C", 0.6649, 0.1701, 0.585], ["C", 0.8353, 0.5096, 0.5873], ["C", 0.0006, 0.8437, 0.5858], ["C", 0.0013, 0.3404, 0.5884], ["Si", 0.1665, 0.6671, 0.5445], ["Si", 0.3333, 0.0003, 0.5449], ["Si", 0.1664, 0.1698, 0.5462], ["Si", 0.3326, 0.4991, 0.5464], ["Si", 0.4998, 0.8343, 0.545], ["Si", 0.4997, 0.334, 0.545], ["Si", 0.6657, 0.6663, 0.5458], ["Si", 0.8326, 0.0002, 0.5443], ["Si", 0.6659, 0.1666, 0.5444], ["Si", 0.834, 0.5021, 0.5453], ["Si", 0.9999, 0.8354, 0.5448], ["Si", 0.0016, 0.335, 0.5459], ["C", 0.1667, 0.5, 0.5312], ["C", 0.3333, 0.8333, 0.5312], ["C", 0.1667, 1.0, 0.5312], ["C", 0.3333, 0.3333, 0.5312], ["C", 0.5, 0.6667, 0.5312], ["C", 0.5, 0.1667, 0.5312], ["C", 0.6667, 0.5, 0.5312], ["C", 0.8333, 0.8333, 0.5312], ["C", 0.6667, 1.0, 0.5312], ["C", 0.8333, 0.3333, 0.5312], ["C", 0.0, 0.6667, 0.5312], ["C", 0.0, 0.1667, 0.5312], ["Si", 0.1667, 0.5, 0.4898], ["Si", 0.3333, 0.8333, 0.4898], ["Si", 0.1667, 1.0, 0.4898], ["Si", 0.3333, 0.3333, 0.4898], ["Si", 0.5, 0.6667, 0.4898], ["Si", 0.5, 0.1667, 0.4898], ["Si", 0.6667, 0.5, 0.4898], ["Si", 0.8333, 0.8333, 0.4898], ["Si", 0.6667, 1.0, 0.4898], ["Si", 0.8333, 0.3333, 0.4898], ["Si", 0.0, 0.6667, 0.4898], ["Si", 0.0, 0.1667, 0.4898], ["C", 0.1667, 0.6667, 0.476], ["C", 0.3333, 0.0, 0.476], ["C", 0.1667, 0.1667, 0.476], ["C", 0.3333, 0.5, 0.476], ["C", 0.5, 0.8333, 0.476], ["C", 0.5, 0.3333, 0.476], ["C", 0.6667, 0.6667, 0.476], ["C", 0.8333, 0.0, 0.476], ["C", 0.6667, 0.1667, 0.476], ["C", 0.8333, 0.5, 0.476], ["C", 0.0, 0.8333, 0.476], ["C", 0.0, 0.3333, 0.476], ["Si", 0.1667, 0.6667, 0.4346], ["Si", 0.3333, 0.0, 0.4346], ["Si", 0.1667, 0.1667, 0.4346], ["Si", 0.3333, 0.5, 0.4346], ["Si", 0.5, 0.8333, 0.4346], ["Si", 0.5, 0.3333, 0.4346], ["Si", 0.6667, 0.6667, 0.4346], ["Si", 0.8333, 0.0, 0.4346], ["Si", 0.6667, 0.1667, 0.4346], ["Si", 0.8333, 0.5, 0.4346], ["Si", 0.0, 0.8333, 0.4346], ["Si", 0.0, 0.3333, 0.4346], ["C", 1.0, 0.5, 0.421], ["C", 0.1667, 0.8333, 0.421], ["C", 0.0, 0.0, 0.421], ["C", 0.1667, 0.3333, 0.421], ["C", 0.3333, 0.6667, 0.421], ["C", 0.3333, 0.1667, 0.421], ["C", 0.5, 0.5, 0.421], ["C", 0.6667, 0.8333, 0.421], ["C", 0.5, 1.0, 0.421], ["C", 0.6667, 0.3333, 0.421], ["C", 0.8333, 0.6667, 0.421], ["C", 0.8333, 0.1667, 0.421], ["Si", 1.0, 0.5, 0.3795], ["Si", 0.1667, 0.8333, 0.3795], ["Si", 0.0, 0.0, 0.3795], ["Si", 0.1667, 0.3333, 0.3795], ["Si", 0.3333, 0.6667, 0.3795], ["Si", 0.3333, 0.1667, 0.3795], ["Si", 0.5, 0.5, 0.3795], ["Si", 0.6667, 0.8333, 0.3795], ["Si", 0.5, 1.0, 0.3795], ["Si", 0.6667, 0.3333, 0.3795], ["Si", 0.8333, 0.6667, 0.3795], ["Si", 0.8333, 0.1667, 0.3795], ["C", 0.1667, 0.6667, 0.3657], ["C", 0.3333, 0.0, 0.3657], ["C", 0.1667, 0.1667, 0.3657], ["C", 0.3333, 0.5, 0.3657], ["C", 0.5, 0.8333, 0.3657], ["C", 0.5, 0.3333, 0.3657], ["C", 0.6667, 0.6667, 0.3657], ["C", 0.8333, 0.0, 0.3657], ["C", 0.6667, 0.1667, 0.3657], ["C", 0.8333, 0.5, 0.3657], ["C", 0.0, 0.8333, 0.3657], ["C", 0.0, 0.3333, 0.3657], ["H", 0.1667, 0.6667, 0.3423], ["H", 0.3333, 0.0, 0.3423], ["H", 0.1667, 0.1667, 0.3423], ["H", 0.3333, 0.5, 0.3423], ["H", 0.5, 0.8333, 0.3423], ["H", 0.5, 0.3333, 0.3423], ["H", 0.6667, 0.6667, 0.3423], ["H", 0.8333, 0.0, 0.3423], ["H", 0.6667, 0.1667, 0.3423], ["H", 0.8333, 0.5, 0.3423], ["H", 0.0, 0.8333, 0.3423], ["H", 0.0, 0.3333, 0.3423], ["Si", 0.0023, 0.5018, 0.0023], ["Si", 0.1664, 0.8302, 0.001], ["Si", 0.0041, 0.0016, 0.0005], ["Si", 0.168, 0.3269, 0.9989], ["Si", 0.3311, 0.665, 0.0005], ["Si", 0.3359, 0.1662, 0.0028], ["Si", 0.4993, 0.4983, 0.0023], ["Si", 0.6704, 0.8324, 0.9984], ["Si", 0.4986, 0.9958, 0.9989], ["Si", 0.6668, 0.3378, 0.9984], ["Si", 0.8335, 0.6666, 0.0012], ["Si", 0.8318, 0.1741, 0.9976], ["C", 0.1683, 0.6671, 0.0159], ["C", 0.3341, 0.997, 0.0138], ["C", 0.168, 0.1658, 0.0155], ["C", 0.3307, 0.4974, 0.0131], ["C", 0.502, 0.8312, 0.0126], ["C", 0.5026, 0.3334, 0.0148], ["C", 0.6672, 0.6676, 0.0145], ["C", 0.8346, 0.0042, 0.0113], ["C", 0.6641, 0.1678, 0.0121], ["C", 0.8332, 0.4993, 0.0143], ["C", 0.0003, 0.8332, 0.0137], ["C", 0.0019, 0.332, 0.0127], ["Si", 0.1671, 0.6669, 0.0561], ["Si", 0.3336, 0.9991, 0.0553], ["Si", 0.1666, 0.1667, 0.0559], ["Si", 0.3322, 0.4992, 0.055], ["Si", 0.5006, 0.833, 0.0546], ["Si", 0.5012, 0.3334, 0.0557], ["Si", 0.6668, 0.6674, 0.0554], ["Si", 0.8334, 0.0012, 0.0542], ["Si", 0.6661, 0.1671, 0.0544], ["Si", 0.8328, 0.4995, 0.0554], ["Si", 0.0001, 0.8334, 0.0552], ["Si", 0.0003, 0.3324, 0.0547], ["C", 0.1667, 0.5, 0.0688], ["C", 0.3333, 0.8333, 0.0688], ["C", 0.1667, 1.0, 0.0688], ["C", 0.3333, 0.3333, 0.0688], ["C", 0.5, 0.6667, 0.0688], ["C", 0.5, 0.1667, 0.0688], ["C", 0.6667, 0.5, 0.0688], ["C", 0.8333, 0.8333, 0.0688], ["C", 0.6667, 1.0, 0.0688], ["C", 0.8333, 0.3333, 0.0688], ["C", 0.0, 0.6667, 0.0688], ["C", 0.0, 0.1667, 0.0688], ["Si", 0.1667, 0.5, 0.1103], ["Si", 0.3333, 0.8333, 0.1103], ["Si", 0.1667, 1.0, 0.1103], ["Si", 0.3333, 0.3333, 0.1103], ["Si", 0.5, 0.6667, 0.1103], ["Si", 0.5, 0.1667, 0.1103], ["Si", 0.6667, 0.5, 0.1103], ["Si", 0.8333, 0.8333, 0.1103], ["Si", 0.6667, 1.0, 0.1103], ["Si", 0.8333, 0.3333, 0.1103], ["Si", 0.0, 0.6667, 0.1103], ["Si", 0.0, 0.1667, 0.1103], ["C", 0.1667, 0.6667, 0.1241], ["C", 0.3333, 0.0, 0.1241], ["C", 0.1667, 0.1667, 0.1241], ["C", 0.3333, 0.5, 0.1241], ["C", 0.5, 0.8333, 0.1241], ["C", 0.5, 0.3333, 0.1241], ["C", 0.6667, 0.6667, 0.1241], ["C", 0.8333, 0.0, 0.1241], ["C", 0.6667, 0.1667, 0.1241], ["C", 0.8333, 0.5, 0.1241], ["C", 0.0, 0.8333, 0.1241], ["C", 0.0, 0.3333, 0.1241], ["Si", 0.1667, 0.6667, 0.1654], ["Si", 0.3333, 0.0, 0.1654], ["Si", 0.1667, 0.1667, 0.1654], ["Si", 0.3333, 0.5, 0.1654], ["Si", 0.5, 0.8333, 0.1654], ["Si", 0.5, 0.3333, 0.1654], ["Si", 0.6667, 0.6667, 0.1654], ["Si", 0.8333, 0.0, 0.1654], ["Si", 0.6667, 0.1667, 0.1654], ["Si", 0.8333, 0.5, 0.1654], ["Si", 0.0, 0.8333, 0.1654], ["Si", 0.0, 0.3333, 0.1654], ["C", 1.0, 0.5, 0.1791], ["C", 0.1667, 0.8333, 0.1791], ["C", 0.0, 0.0, 0.1791], ["C", 0.1667, 0.3333, 0.1791], ["C", 0.3333, 0.6667, 0.1791], ["C", 0.3333, 0.1667, 0.1791], ["C", 0.5, 0.5, 0.1791], ["C", 0.6667, 0.8333, 0.1791], ["C", 0.5, 1.0, 0.1791], ["C", 0.6667, 0.3333, 0.1791], ["C", 0.8333, 0.6667, 0.1791], ["C", 0.8333, 0.1667, 0.1791], ["Si", 1.0, 0.5, 0.2205], ["Si", 0.1667, 0.8333, 0.2205], ["Si", 0.0, 0.0, 0.2205], ["Si", 0.1667, 0.3333, 0.2205], ["Si", 0.3333, 0.6667, 0.2205], ["Si", 0.3333, 0.1667, 0.2205], ["Si", 0.5, 0.5, 0.2205], ["Si", 0.6667, 0.8333, 0.2205], ["Si", 0.5, 1.0, 0.2205], ["Si", 0.6667, 0.3333, 0.2205], ["Si", 0.8333, 0.6667, 0.2205], ["Si", 0.8333, 0.1667, 0.2205], ["C", 0.1667, 0.6667, 0.2343], ["C", 0.3333, 0.0, 0.2343], ["C", 0.1667, 0.1667, 0.2343], ["C", 0.3333, 0.5, 0.2343], ["C", 0.5, 0.8333, 0.2343], ["C", 0.5, 0.3333, 0.2343], ["C", 0.6667, 0.6667, 0.2343], ["C", 0.8333, 0.0, 0.2343], ["C", 0.6667, 0.1667, 0.2343], ["C", 0.8333, 0.5, 0.2343], ["C", 0.0, 0.8333, 0.2343], ["C", 0.0, 0.3333, 0.2343], ["H", 0.1667, 0.6667, 0.2578], ["H", 0.3333, 0.0, 0.2578], ["H", 0.1667, 0.1667, 0.2578], ["H", 0.3333, 0.5, 0.2578], ["H", 0.5, 0.8333, 0.2578], ["H", 0.5, 0.3333, 0.2578], ["H", 0.6667, 0.6667, 0.2578], ["H", 0.8333, 0.0, 0.2578], ["H", 0.6667, 0.1667, 0.2578], ["H", 0.8333, 0.5, 0.2578], ["H", 0.0, 0.8333, 0.2578], ["H", 0.0, 0.3333, 0.2578], ["O", 0.0183, 0.5199, 0.9669], ["Si", 0.6948, 0.2064, 0.7399], ["Si", 0.7506, 0.8782, 0.7487], ["O", 0.1722, 0.2951, 0.963], ["Si", 0.2991, 0.1872, 0.7913], ["O", 0.2909, 0.1083, 0.719], ["Si", 0.6704, 0.7999, 0.9272], ["N", 0.0569, 0.1625, 0.6985], ["O", 0.8202, 0.1546, 0.6343], ["O", 0.199, 0.638, 0.6851], ["O", 0.2057, 0.1155, 0.9189], ["O", 0.5145, 0.2704, 0.6807], ["O", 0.56, 0.8624, 0.918], ["Ge", 0.5084, 0.1837, 0.6485], ["Si", 0.5062, 0.9784, 0.9278], ["O", 0.5503, 0.1804, 0.8291], ["O", 0.6708, 0.3241, 0.6335], ["O", 0.7632, 0.696, 0.8597], ["Ge", 0.6616, 0.5273, 0.9483], ["O", 0.626, 0.3145, 0.7359], ["O", 0.8963, 0.3306, 0.8269], ["Si", 0.1515, 0.5686, 0.7183], ["N", 0.2836, 0.1586, 0.8291], ["Ge", 0.1093, 0.0298, 0.8455], ["O", 0.4628, 0.6619, 0.8007], ["N", 0.1584, 0.3869, 0.6488], ["O", 0.7852, 0.0161, 0.6823], ["O", 0.8639, 0.7168, 0.6358], ["O", 0.9751, 0.4179, 0.7733], ["Si", 0.8792, 0.2719, 0.7934], ["O", 0.69, 0.7734, 0.7211], ["O", 0.8372, 0.5359, 0.8313], ["Si", 0.5645, 0.8393, 0.7991], ["O", 0.6258, 0.5555, 0.8088], ["N", 0.1001, 0.9185, 0.8771], ["O", 0.0084, 0.5807, 0.7264], ["O", 0.1456, 0.8183, 0.6346], ["O", 0.8974, 0.6421, 0.9052], ["O", 0.3899, 0.1447, 0.8787], ["Ge", 0.4476, 0.1543, 0.7373], ["O", 0.3316, 0.3529, 0.689], ["N", 0.4188, 0.1383, 0.7776], ["Ge", 0.0227, 0.8847, 0.7734], ["O", 0.8389, 0.8352, 0.772], ["O", 0.987, 0.9247, 0.8147], ["O", 0.0198, 0.5307, 0.8684], ["O", 0.3475, 0.9485, 0.9147], ["O", 0.8218, 0.2054, 0.9622], ["O", 0.5364, 0.5501, 0.7542], ["Si", 0.7541, 0.2763, 0.9389], ["O", 0.502, 0.0221, 0.6367], ["Si", 0.4515, 0.2278, 0.848], ["Si", 0.011, 0.7914, 0.6556], ["Si", 0.8846, 0.1213, 0.7083], ["O", 0.633, 0.1416, 0.9194], ["Si", 0.5429, 0.1086, 0.7969], ["O", 0.3265, 0.1643, 0.9673], ["O", 0.822, 0.6633, 0.9655], ["O", 0.4925, 0.9812, 0.9634], ["O", 0.8297, 0.2343, 0.7186], ["O", 0.6763, 0.8601, 0.6352], ["O", 0.8658, 0.0374, 0.7386], ["O", 0.5016, 0.4901, 0.967], ["Si", 0.1597, 0.6597, 0.9525], ["O", 0.1422, 0.4169, 0.711], ["O", 0.5605, 0.4011, 0.8549], ["O", 0.3543, 0.3626, 0.7897], ["Si", 0.1744, 0.5596, 0.6525], ["Si", 0.9454, 0.6855, 0.7181], ["Si", 0.8834, 0.0103, 0.8192], ["Ge", 0.8966, 0.789, 0.8874], ["Si", 0.9787, 0.5469, 0.9014], ["O", 0.1636, 0.806, 0.9652], ["O", 0.4878, 0.9365, 0.8047], ["Si", 0.6456, 0.6055, 0.7265], ["O", 0.826, 0.8785, 0.909], ["N", 0.4999, 0.4767, 0.6398], ["Si", 0.1752, 0.3311, 0.684], ["O", 0.0331, 0.0152, 0.9649], ["O", 0.7964, 0.6131, 0.7355], ["O", 0.0545, 0.7373, 0.776], ["O", 0.149, 0.0764, 0.7732], ["O", 0.0238, 0.5313, 0.6365], ["N", 0.6765, 0.3604, 0.9593], ["O", 0.1051, 0.598, 0.8129], ["Si", 0.6962, 0.5477, 0.8395], ["O", 0.6843, 0.8318, 0.9626], ["O", 0.3059, 0.6624, 0.9646], ["Si", 0.1826, 0.1518, 0.952], ["Si", 0.8107, 0.0087, 0.6477], ["O", 0.871, 0.39, 0.9158], ["Si", 0.0879, 0.5978, 0.7767], ["Si", 0.968, 0.5015, 0.8348], ["O", 0.7097, 0.9022, 0.8206], ["Si", 0.4911, 0.5313, 0.7883], ["O", 0.6256, 0.6277, 0.9214], ["O", 0.3181, 0.6764, 0.635], ["O", 0.0305, 0.8667, 0.7294], ["O", 0.9669, 0.0733, 0.8508], ["O", 0.96, 0.0136, 0.6357], ["O", 0.9253, 0.1452, 0.797], ["Ge", 0.1183, 0.0335, 0.7049], ["O", 0.2179, 0.6259, 0.7524], ["O", 0.5412, 0.0564, 0.7309], ["N", 0.7093, 0.1914, 0.7783], ["O", 0.0949, 0.9464, 0.6724], ["Si", 0.4878, 0.4123, 0.6726], ["O", 0.6191, 0.8751, 0.7658], ["O", 0.9471, 0.6831, 0.6834], ["Si", 0.2618, 0.0246, 0.8991], ["O", 0.1343, 0.6344, 0.918], ["O", 0.5955, 0.5296, 0.6961], ["O", 0.3412, 0.1588, 0.6349]]}, "structure_after_r2scan": {"lattice_angstrom": [[9.228, 5.328, 0.0], [-9.228, 5.328, 0.0], [0.0, 0.0, 45.671]], "sites_fractional": [["Si", 0.0027, 0.5065, 0.6005], ["Si", 0.1644, 0.833, 0.5986], ["Si", 0.9937, 0.0045, 0.5998], ["Si", 0.1679, 0.3424, 0.6058], ["Si", 0.3333, 0.6699, 0.5992], ["Si", 0.3329, 0.1666, 0.5992], ["Si", 0.5003, 0.4948, 0.604], ["Si", 0.665, 0.8342, 0.5992], ["Si", 0.4997, 0.0025, 0.5996], ["Si", 0.668, 0.3355, 0.598], ["Si", 0.8356, 0.6756, 0.6004], ["Si", 0.8297, 0.1682, 0.5985], ["C", 0.1667, 0.6687, 0.585], ["C", 0.3316, 0.999, 0.5857], ["C", 0.1655, 0.173, 0.5895], ["C", 0.3336, 0.5009, 0.5885], ["C", 0.4993, 0.8357, 0.5866], ["C", 0.4994, 0.333, 0.5855], ["C", 0.6649, 0.6665, 0.5876], ["C", 0.8302, 0.0018, 0.5845], ["C", 0.6657, 0.1676, 0.5848], ["C", 0.8358, 0.5064, 0.5874], ["C", 0.0008, 0.8405, 0.5858], ["C", 0.0012, 0.337, 0.5884], ["Si", 0.1665, 0.6667, 0.5445], ["Si", 0.3332, 0.9995, 0.5447], ["Si", 0.1665, 0.169, 0.546], ["Si", 0.3328, 0.4987, 0.5463], ["Si", 0.4998, 0.8338, 0.545], ["Si", 0.4998, 0.3334, 0.545], ["Si", 0.666, 0.6659, 0.5457], ["Si", 0.8326, 0.9998, 0.5442], ["Si", 0.666, 0.166, 0.5443], ["Si", 0.8341, 0.5014, 0.5453], ["Si", 0.9999, 0.8349, 0.5448], ["Si", 0.0014, 0.3343, 0.5458], ["C", 0.1667, 0.5, 0.5312], ["C", 0.3333, 0.8333, 0.5312], ["C", 0.1667, 1.0, 0.5312], ["C", 0.3333, 0.3333, 0.5312], ["C", 0.5, 0.6667, 0.5312], ["C", 0.5, 0.1667, 0.5312], ["C", 0.6667, 0.5, 0.5312], ["C", 0.8333, 0.8333, 0.5312], ["C", 0.6667, 1.0, 0.5312], ["C", 0.8333, 0.3333, 0.5312], ["C", 0.0, 0.6667, 0.5312], ["C", 0.0, 0.1667, 0.5312], ["Si", 0.1667, 0.5, 0.4898], ["Si", 0.3333, 0.8333, 0.4898], ["Si", 0.1667, 1.0, 0.4898], ["Si", 0.3333, 0.3333, 0.4898], ["Si", 0.5, 0.6667, 0.4898], ["Si", 0.5, 0.1667, 0.4898], ["Si", 0.6667, 0.5, 0.4898], ["Si", 0.8333, 0.8333, 0.4898], ["Si", 0.6667, 1.0, 0.4898], ["Si", 0.8333, 0.3333, 0.4898], ["Si", 0.0, 0.6667, 0.4898], ["Si", 0.0, 0.1667, 0.4898], ["C", 0.1667, 0.6667, 0.476], ["C", 0.3333, 0.0, 0.476], ["C", 0.1667, 0.1667, 0.476], ["C", 0.3333, 0.5, 0.476], ["C", 0.5, 0.8333, 0.476], ["C", 0.5, 0.3333, 0.476], ["C", 0.6667, 0.6667, 0.476], ["C", 0.8333, 0.0, 0.476], ["C", 0.6667, 0.1667, 0.476], ["C", 0.8333, 0.5, 0.476], ["C", 0.0, 0.8333, 0.476], ["C", 0.0, 0.3333, 0.476], ["Si", 0.1667, 0.6667, 0.4346], ["Si", 0.3333, 0.0, 0.4346], ["Si", 0.1667, 0.1667, 0.4346], ["Si", 0.3333, 0.5, 0.4346], ["Si", 0.5, 0.8333, 0.4346], ["Si", 0.5, 0.3333, 0.4346], ["Si", 0.6667, 0.6667, 0.4346], ["Si", 0.8333, 0.0, 0.4346], ["Si", 0.6667, 0.1667, 0.4346], ["Si", 0.8333, 0.5, 0.4346], ["Si", 0.0, 0.8333, 0.4346], ["Si", 0.0, 0.3333, 0.4346], ["C", 1.0, 0.5, 0.421], ["C", 0.1667, 0.8333, 0.421], ["C", 0.0, 0.0, 0.421], ["C", 0.1667, 0.3333, 0.421], ["C", 0.3333, 0.6667, 0.421], ["C", 0.3333, 0.1667, 0.421], ["C", 0.5, 0.5, 0.421], ["C", 0.6667, 0.8333, 0.421], ["C", 0.5, 1.0, 0.421], ["C", 0.6667, 0.3333, 0.421], ["C", 0.8333, 0.6667, 0.421], ["C", 0.8333, 0.1667, 0.421], ["Si", 1.0, 0.5, 0.3795], ["Si", 0.1667, 0.8333, 0.3795], ["Si", 0.0, 0.0, 0.3795], ["Si", 0.1667, 0.3333, 0.3795], ["Si", 0.3333, 0.6667, 0.3795], ["Si", 0.3333, 0.1667, 0.3795], ["Si", 0.5, 0.5, 0.3795], ["Si", 0.6667, 0.8333, 0.3795], ["Si", 0.5, 1.0, 0.3795], ["Si", 0.6667, 0.3333, 0.3795], ["Si", 0.8333, 0.6667, 0.3795], ["Si", 0.8333, 0.1667, 0.3795], ["C", 0.1667, 0.6667, 0.3657], ["C", 0.3333, 0.0, 0.3657], ["C", 0.1667, 0.1667, 0.3657], ["C", 0.3333, 0.5, 0.3657], ["C", 0.5, 0.8333, 0.3657], ["C", 0.5, 0.3333, 0.3657], ["C", 0.6667, 0.6667, 0.3657], ["C", 0.8333, 0.0, 0.3657], ["C", 0.6667, 0.1667, 0.3657], ["C", 0.8333, 0.5, 0.3657], ["C", 0.0, 0.8333, 0.3657], ["C", 0.0, 0.3333, 0.3657], ["H", 0.1667, 0.6667, 0.3423], ["H", 0.3333, 0.0, 0.3423], ["H", 0.1667, 0.1667, 0.3423], ["H", 0.3333, 0.5, 0.3423], ["H", 0.5, 0.8333, 0.3423], ["H", 0.5, 0.3333, 0.3423], ["H", 0.6667, 0.6667, 0.3423], ["H", 0.8333, 0.0, 0.3423], ["H", 0.6667, 0.1667, 0.3423], ["H", 0.8333, 0.5, 0.3423], ["H", 0.0, 0.8333, 0.3423], ["H", 0.0, 0.3333, 0.3423], ["Si", 0.0013, 0.4995, 0.002], ["Si", 0.1654, 0.8283, 0.0006], ["Si", 0.0028, 0.9992, 0.0002], ["Si", 0.1673, 0.3248, 0.9986], ["Si", 0.3305, 0.6632, 0.0002], ["Si", 0.335, 0.164, 0.0025], ["Si", 0.4984, 0.4965, 0.002], ["Si", 0.6692, 0.8298, 0.9982], ["Si", 0.4981, 0.9938, 0.9989], ["Si", 0.6662, 0.3354, 0.9983], ["Si", 0.8325, 0.6646, 0.0009], ["Si", 0.8307, 0.1716, 0.9976], ["C", 0.1674, 0.6653, 0.0156], ["C", 0.3335, 0.9953, 0.0135], ["C", 0.1672, 0.1638, 0.0153], ["C", 0.3301, 0.4959, 0.0129], ["C", 0.5014, 0.8294, 0.0124], ["C", 0.5015, 0.3315, 0.0145], ["C", 0.6665, 0.6658, 0.0143], ["C", 0.8336, 0.0021, 0.011], ["C", 0.6632, 0.1655, 0.0121], ["C", 0.8328, 0.4976, 0.014], ["C", 0.9995, 0.8315, 0.0134], ["C", 0.0012, 0.3302, 0.0125], ["Si", 0.167, 0.6667, 0.0559], ["Si", 0.3334, 0.9986, 0.0551], ["Si", 0.1664, 0.1664, 0.0557], ["Si", 0.332, 0.4989, 0.0549], ["Si", 0.5004, 0.8324, 0.0545], ["Si", 0.501, 0.3329, 0.0555], ["Si", 0.6666, 0.667, 0.0553], ["Si", 0.8332, 0.0007, 0.0541], ["Si", 0.6658, 0.1668, 0.0544], ["Si", 0.8327, 0.4992, 0.0552], ["Si", 0.9999, 0.8329, 0.0551], ["Si", 0.0004, 0.3321, 0.0546], ["C", 0.1667, 0.5, 0.0688], ["C", 0.3333, 0.8333, 0.0688], ["C", 0.1667, 1.0, 0.0688], ["C", 0.3333, 0.3333, 0.0688], ["C", 0.5, 0.6667, 0.0688], ["C", 0.5, 0.1667, 0.0688], ["C", 0.6667, 0.5, 0.0688], ["C", 0.8333, 0.8333, 0.0688], ["C", 0.6667, 1.0, 0.0688], ["C", 0.8333, 0.3333, 0.0688], ["C", 0.0, 0.6667, 0.0688], ["C", 0.0, 0.1667, 0.0688], ["Si", 0.1667, 0.5, 0.1103], ["Si", 0.3333, 0.8333, 0.1103], ["Si", 0.1667, 1.0, 0.1103], ["Si", 0.3333, 0.3333, 0.1103], ["Si", 0.5, 0.6667, 0.1103], ["Si", 0.5, 0.1667, 0.1103], ["Si", 0.6667, 0.5, 0.1103], ["Si", 0.8333, 0.8333, 0.1103], ["Si", 0.6667, 1.0, 0.1103], ["Si", 0.8333, 0.3333, 0.1103], ["Si", 0.0, 0.6667, 0.1103], ["Si", 0.0, 0.1667, 0.1103], ["C", 0.1667, 0.6667, 0.1241], ["C", 0.3333, 0.0, 0.1241], ["C", 0.1667, 0.1667, 0.1241], ["C", 0.3333, 0.5, 0.1241], ["C", 0.5, 0.8333, 0.1241], ["C", 0.5, 0.3333, 0.1241], ["C", 0.6667, 0.6667, 0.1241], ["C", 0.8333, 0.0, 0.1241], ["C", 0.6667, 0.1667, 0.1241], ["C", 0.8333, 0.5, 0.1241], ["C", 0.0, 0.8333, 0.1241], ["C", 0.0, 0.3333, 0.1241], ["Si", 0.1667, 0.6667, 0.1654], ["Si", 0.3333, 0.0, 0.1654], ["Si", 0.1667, 0.1667, 0.1654], ["Si", 0.3333, 0.5, 0.1654], ["Si", 0.5, 0.8333, 0.1654], ["Si", 0.5, 0.3333, 0.1654], ["Si", 0.6667, 0.6667, 0.1654], ["Si", 0.8333, 0.0, 0.1654], ["Si", 0.6667, 0.1667, 0.1654], ["Si", 0.8333, 0.5, 0.1654], ["Si", 0.0, 0.8333, 0.1654], ["Si", 0.0, 0.3333, 0.1654], ["C", 1.0, 0.5, 0.1791], ["C", 0.1667, 0.8333, 0.1791], ["C", 0.0, 0.0, 0.1791], ["C", 0.1667, 0.3333, 0.1791], ["C", 0.3333, 0.6667, 0.1791], ["C", 0.3333, 0.1667, 0.1791], ["C", 0.5, 0.5, 0.1791], ["C", 0.6667, 0.8333, 0.1791], ["C", 0.5, 1.0, 0.1791], ["C", 0.6667, 0.3333, 0.1791], ["C", 0.8333, 0.6667, 0.1791], ["C", 0.8333, 0.1667, 0.1791], ["Si", 1.0, 0.5, 0.2205], ["Si", 0.1667, 0.8333, 0.2205], ["Si", 0.0, 0.0, 0.2205], ["Si", 0.1667, 0.3333, 0.2205], ["Si", 0.3333, 0.6667, 0.2205], ["Si", 0.3333, 0.1667, 0.2205], ["Si", 0.5, 0.5, 0.2205], ["Si", 0.6667, 0.8333, 0.2205], ["Si", 0.5, 1.0, 0.2205], ["Si", 0.6667, 0.3333, 0.2205], ["Si", 0.8333, 0.6667, 0.2205], ["Si", 0.8333, 0.1667, 0.2205], ["C", 0.1667, 0.6667, 0.2343], ["C", 0.3333, 0.0, 0.2343], ["C", 0.1667, 0.1667, 0.2343], ["C", 0.3333, 0.5, 0.2343], ["C", 0.5, 0.8333, 0.2343], ["C", 0.5, 0.3333, 0.2343], ["C", 0.6667, 0.6667, 0.2343], ["C", 0.8333, 0.0, 0.2343], ["C", 0.6667, 0.1667, 0.2343], ["C", 0.8333, 0.5, 0.2343], ["C", 0.0, 0.8333, 0.2343], ["C", 0.0, 0.3333, 0.2343], ["H", 0.1667, 0.6667, 0.2578], ["H", 0.3333, 0.0, 0.2578], ["H", 0.1667, 0.1667, 0.2578], ["H", 0.3333, 0.5, 0.2578], ["H", 0.5, 0.8333, 0.2578], ["H", 0.5, 0.3333, 0.2578], ["H", 0.6667, 0.6667, 0.2578], ["H", 0.8333, 0.0, 0.2578], ["H", 0.6667, 0.1667, 0.2578], ["H", 0.8333, 0.5, 0.2578], ["H", 0.0, 0.8333, 0.2578], ["H", 0.0, 0.3333, 0.2578], ["O", 0.0178, 0.5163, 0.9664], ["Si", 0.6987, 0.1927, 0.74], ["Si", 0.759, 0.8652, 0.7481], ["O", 0.1718, 0.2919, 0.9626], ["Si", 0.3026, 0.1722, 0.7905], ["O", 0.2967, 0.0898, 0.7172], ["Si", 0.6694, 0.7932, 0.9271], ["N", 0.0648, 0.1546, 0.6979], ["O", 0.8196, 0.1486, 0.6342], ["O", 0.2064, 0.6295, 0.6856], ["O", 0.203, 0.1085, 0.9186], ["O", 0.5135, 0.2617, 0.6802], ["O", 0.5598, 0.857, 0.9176], ["Ge", 0.5076, 0.1766, 0.648], ["Si", 0.5069, 0.9733, 0.9279], ["O", 0.5487, 0.1618, 0.8292], ["O", 0.6693, 0.3181, 0.6333], ["O", 0.7681, 0.6838, 0.8586], ["Ge", 0.6601, 0.522, 0.9483], ["O", 0.6289, 0.2995, 0.735], ["O", 0.9013, 0.317, 0.8268], ["Si", 0.1576, 0.5583, 0.7185], ["N", 0.2868, 0.1455, 0.8284], ["Ge", 0.1127, 0.0183, 0.845], ["O", 0.4652, 0.6481, 0.7986], ["N", 0.1623, 0.3807, 0.6489], ["O", 0.7913, 0.0104, 0.6823], ["O", 0.8636, 0.7081, 0.6358], ["O", 0.9794, 0.4037, 0.7731], ["Si", 0.8831, 0.2583, 0.7933], ["O", 0.6998, 0.7612, 0.7204], ["O", 0.8387, 0.5207, 0.8294], ["Si", 0.5689, 0.8253, 0.7976], ["O", 0.6272, 0.5422, 0.8082], ["N", 0.1002, 0.9087, 0.8771], ["O", 0.0136, 0.5683, 0.7265], ["O", 0.1461, 0.8135, 0.6343], ["O", 0.8954, 0.6319, 0.9048], ["O", 0.3875, 0.1367, 0.8787], ["Ge", 0.4514, 0.1391, 0.7367], ["O", 0.3395, 0.3524, 0.6899], ["N", 0.4228, 0.1237, 0.777], ["Ge", 0.0276, 0.8689, 0.7729], ["O", 0.8439, 0.8202, 0.7718], ["O", 0.9925, 0.9111, 0.8141], ["O", 0.0184, 0.5208, 0.8683], ["O", 0.3477, 0.9417, 0.9145], ["O", 0.8203, 0.2013, 0.9622], ["O", 0.542, 0.5368, 0.7532], ["Si", 0.7527, 0.2709, 0.9389], ["O", 0.5015, 0.0163, 0.6362], ["Si", 0.4531, 0.2145, 0.8477], ["Si", 0.0103, 0.7796, 0.6553], ["Si", 0.8932, 0.1117, 0.7083], ["O", 0.6327, 0.1362, 0.919], ["Si", 0.5456, 0.0944, 0.7967], ["O", 0.3247, 0.16, 0.9669], ["O", 0.8202, 0.659, 0.9651], ["O", 0.4933, 0.979, 0.9633], ["O", 0.8358, 0.2209, 0.7197], ["O", 0.6771, 0.8565, 0.6349], ["O", 0.8777, 0.0225, 0.7378], ["O", 0.5013, 0.4883, 0.9666], ["Si", 0.1588, 0.6563, 0.9523], ["O", 0.1441, 0.4052, 0.7113], ["O", 0.5656, 0.3874, 0.854], ["O", 0.3592, 0.3476, 0.7881], ["Si", 0.1785, 0.5527, 0.6526], ["Si", 0.9503, 0.6718, 0.7175], ["Si", 0.8868, 0.9951, 0.8181], ["Ge", 0.8962, 0.7799, 0.8872], ["Si", 0.9785, 0.5385, 0.9014], ["O", 0.1615, 0.8023, 0.9647], ["O", 0.4923, 0.9221, 0.8035], ["Si", 0.6525, 0.5923, 0.7257], ["O", 0.8233, 0.8699, 0.908], ["N", 0.5007, 0.4719, 0.6394], ["Si", 0.1816, 0.325, 0.6836], ["O", 0.0315, 0.0117, 0.9645], ["O", 0.8016, 0.5976, 0.7351], ["O", 0.0591, 0.7224, 0.7762], ["O", 0.1535, 0.0609, 0.7724], ["O", 0.0288, 0.5263, 0.6365], ["N", 0.6754, 0.3563, 0.9587], ["O", 0.109, 0.5822, 0.813], ["Si", 0.7001, 0.535, 0.8386], ["O", 0.6824, 0.8258, 0.9623], ["O", 0.305, 0.6593, 0.9643], ["Si", 0.181, 0.1478, 0.9517], ["Si", 0.8126, 0.0038, 0.6474], ["O", 0.8704, 0.3808, 0.9153], ["Si", 0.0919, 0.5832, 0.7768], ["Si", 0.9699, 0.4879, 0.8346], ["O", 0.7133, 0.8867, 0.8192], ["Si", 0.4943, 0.5169, 0.7871], ["O", 0.6257, 0.6214, 0.9208], ["O", 0.3195, 0.6706, 0.6348], ["O", 0.0361, 0.8517, 0.7295], ["O", 0.9699, 0.0606, 0.8496], ["O", 0.9614, 0.0093, 0.6354], ["O", 0.9286, 0.1308, 0.796], ["Ge", 0.1215, 0.0227, 0.7049], ["O", 0.2232, 0.6142, 0.7527], ["O", 0.5458, 0.0421, 0.7307], ["N", 0.7126, 0.1792, 0.7784], ["O", 0.0865, 0.9327, 0.6727], ["Si", 0.4914, 0.4069, 0.6719], ["O", 0.6268, 0.8638, 0.7646], ["O", 0.9541, 0.669, 0.6829], ["Si", 0.2602, 0.0166, 0.8994], ["O", 0.1344, 0.6297, 0.9177], ["O", 0.6067, 0.5219, 0.6948], ["O", 0.3408, 0.1533, 0.6347]]}, "definitions": "The barrier for holes is the channel's valence edge less the insulator's, and that for electrons is the insulator's conduction edge less the channel's. By our own rule, the glass's valence edge passes over one filled level for every 20 anions, which in oxides usually puts it 0.2 to 0.7 eV under the highest, and with nitrogen can put it further. Its conduction edge passes over up to as many empty levels that are spread over fewer than ten atoms.", "run_times": ["r²SCAN and HSE06 on the channel's crystal (8 atoms): 8 s on 16 vCPUs (Intel Xeon).", "melt, quench and vibrations of the glass with PET-MAD, 6 runs (116 atoms): 2,434 to 2,591 s each on 4 vCPUs (AMD EPYC).", "r²SCAN relaxation of the glass in the DFT code, with no result: 590 s on 16 vCPUs (AMD EPYC).", "r²SCAN relaxation of the glass in the DFT code, 5 runs (116 atoms): 191 to 899 s each on 16 vCPUs (AMD EPYC).", "levels of the glass in the DFT code, once with HSE06 and twice with dielectric-dependent PBE0, 5 runs (116 atoms): 229 to 777 s each on 16 vCPUs (AMD EPYC, Intel Xeon).", "melt and quench of the insulator on the channel with PET-MAD, 10 runs (281 atoms): 717 to 2,177 s each on 16 vCPUs (AMD EPYC, Intel Xeon).", "r²SCAN relaxation of the stack in the DFT code, 10 runs (377 atoms): 164 to 499 s each on 16 vCPUs (AMD EPYC, Intel Xeon)."]}